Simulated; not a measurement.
{"formula": "Na2BiScS4", "space_group": "P2/m", "property": "relaxed structure and formation energy", "method": {"name": "r²SCAN", "program": "dft", "known_error": "On compounds other than oxides and halides in our tests, it missed measured formation enthalpies by 0.06 eV per atom and volumes by 1.6% on average. Its competing phases and elements may have used any of our builds. Put on one zero, their energies agreed within 0.13 meV per atom in nine of ten, but about one magnetic run in fifty ended in another state."}, "notes": ["A learned potential took the relaxation's first steps, and DFT finished it. No distortion of lower symmetry was looked for, except any that an order of spins or orbitals brings, so the crystal may be unstable against one.", "The values with spin–orbit coupling rest on a further run, with no atom moved. All the others leave it out. In our tests on four compounds of Pb, formation energies lay 0.12 eV per atom below measured enthalpies on average without the coupling, and 0.03 below with it.", "The hull is built from a list of measured and predicted phases of these elements, in the same method. Most of those were relaxed by a learned potential and then loosely by DFT, which in a few left the potential's cell as it was.", "In our tests the cohesive energies of 22 transition metals missed by 0.4 eV per atom on average, and a compound carries its elements' errors in proportion.", "Without spin–orbit coupling, which lowers free atoms of Tl, Pb, Bi and Po, the cohesive energy is too high.", "A label such as Na1 counts that element's sites, in the structure's order.", "Our list of phases has no other structure of this formula, so none was compared.", "Without spin–orbit coupling, the gap in r²SCAN of a compound of Pb, Bi or Po can be far wider than the real one, as it is in PbTe and Bi₂Te₃.", "With spin–orbit coupling a gap in r²SCAN is usually too narrow, so it needn't be nearer the real one than the gap without."], "structure": {"cell": {"a": 6.835, "b": 3.898, "c": 6.996, "beta": 108.68}, "sites": [["Na", "1a", 0, 0, 0], ["Na", "1e", 0.5, 0.5, 0], ["Bi", "1f", 0, 0.5, 0.5], ["Sc", "1g", 0.5, 0, 0.5], ["S", "2m", 0.2635, 0, 0.7309], ["S", "2n", 0.2757, 0.5, 0.2799]], "relaxed_in": "r²SCAN", "before_relaxation": {"source": "a calculated one from the Alexandria database", "space_group": "P2/m", "cell": {"a": 6.863, "b": 3.916, "c": 7.063, "beta": 108.63}, "sites": [["Na", "1a", 0, 0, 0], ["Na", "1e", 0.5, 0.5, 0], ["Bi", "1f", 0, 0.5, 0.5], ["Sc", "1g", 0.5, 0, 0.5], ["S", "2m", 0.2638, 0, 0.7296], ["S", "2n", 0.2765, 0.5, 0.2814]]}}, "values": {"formation_energy_eV_per_atom": -1.43, "energy_above_hull_meV_per_atom": 19, "cohesive_energy_eV_per_atom": 3.96, "band_gap_eV": 2.07, "gap_is_direct": false, "least_direct_gap_eV": 2.25, "density_g_per_cm3": 4.03, "volume_Å3_per_atom": 22.08, "magnetic_order": "none", "formation_energy_with_spin_orbit_eV_per_atom": -1.383, "band_gap_with_spin_orbit_eV": 1.91, "least_direct_gap_with_spin_orbit_eV": 1.97, "dimensions_of_bonding": 3, "is_polar": false, "nearest_neighbours_Å": {"Sc–S": 2.63, "Bi–S": 2.79, "Na–S": 2.83}, "neighbours": {"Na1": "6 S (4 at 2.97 and 2 at 2.99 Å) [NaS₆ octahedron, angles 82 to 98°]", "Na2": "6 S (4 at 2.83 and 2 at 2.85 Å) [NaS₆ octahedron, angles 82 to 98°]", "Bi": "6 S at 2.79 Å [BiS₆ octahedron, angles 84 to 96°]", "Sc": "6 S (2 at 2.63 and 4 at 2.65 Å) [ScS₆ octahedron, angles 85 to 95°]", "S1": "1 Sc at 2.63 Å, 2 Bi at 2.79 Å and 3 Na (2 at 2.83 and 1 at 2.99 Å)", "S2": "2 Sc at 2.65 Å, 1 Bi at 2.79 Å and 3 Na (1 at 2.85 and 2 at 2.97 Å)"}, "shortest_distances_of_other_pairs_Å": {"Na–Na": 3.9, "Bi–Bi": 3.9, "Sc–Sc": 3.9, "Bi–Sc": 3.93}, "lowest_mixture_of_other_formulas": [{"formula": "NaBiS2", "space_group": "R-3m", "share_of_atoms": 0.5, "formation_energy_eV_per_atom": -0.878, "structure_is_from": "the Materials Project"}, {"formula": "NaScS2", "space_group": "R-3m", "share_of_atoms": 0.5, "formation_energy_eV_per_atom": -2.018, "structure_is_from": "the Materials Project"}], "energy_above_that_mixture_meV_per_atom": 19}, "notes_on_the_results": {"notes": ["Through its 6 S, Na1 shares edges with 6 Na, 4 Bi and 2 Sc, and corners with 6 Sc. Through its 6 S, Na2 shares edges with 6 Na, 2 Bi and 4 Sc, and corners with 6 Bi. Through its 6 S, Bi shares edges with 6 Na, 2 Bi and 4 Sc, and corners with 6 Na. Through its 6 S, Sc shares edges with 6 Na, 4 Bi and 2 Sc, and corners with 6 Na.", "The formation energy is relative to bcc Na, rhombohedral Bi, hcp Sc (ferromagnetic in r²SCAN, unlike the real metal; the moments lower that metal by about 40 meV per Sc atom) and orthorhombic S₈.", "No moments survive from a start with parallel spins.", "The band gap is indirect, from the zone-boundary point k = (0.5, 0, 0) to Γ. The least direct gap lies at the zone-boundary point k = (0.5, 0, −0.5). Here k is in the reciprocal axes of the conventional cell."]}, "run_times": {"relaxation_and_ground_state": ["The learned potential PET-MAD, first guess at the structure, which DFT may not use (8 atoms): 12 s on 4 vCPUs (AMD EPYC).", "r²SCAN single point, 3 runs (8 atoms): from 6 s (32 k-points) to 13 s (240 k-points) on 4 vCPUs (Intel Xeon), summing to 29 s.", "r²SCAN relaxation (8 atoms, 54 k-points, 5 steps): 7 s on 4 vCPUs (AMD EPYC).", "r²SCAN single point with band energies, 2 runs (8 atoms, 54 k-points): 5 s (bands at 16 k-points) and 9 s (bands at 128 k-points) on 4 vCPUs (AMD EPYC).", "r²SCAN+SOC single point with band energies (8 atoms, 32 k-points, bands at 13 k-points): 14 s on 4 vCPUs (Intel Xeon).", "r²SCAN+SOC single point with band energies (8 atoms, 32 k-points, with a search for the band edges over many further k-points): 5 s on 16 vCPUs (AMD EPYC).", "Together these used 6.4 vCPU-minutes."]}}